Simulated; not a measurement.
{"formula": "LiReO3", "space_group": "R3c", "property": "phonon-limited electrical resistivity", "method": {"name": "An attempt at harmonic phonons and their coupling to each spin's electrons by linear response in PBEsol, without spin–orbit coupling", "program": "dft", "known_error": "It leaves out magnons and disorder of the spins, and in our tests it gave 0.24 to 0.79 times the measured resistivities of seven magnets that are ordered at 300 K, and Fe's current a polarisation of 21%, against 77% measured in a film (arXiv:2412.20531)."}, "notes": ["It's in PBEsol since we don't run r²SCAN's linear response on magnets.", "The remaining notes are on the crystal's structure and ground state.", "Without a U, r²SCAN can turn an insulating oxide or halide with moments into a metal.", "The magnetic orders were compared without spin–orbit coupling, which is strong on Re, and can change which is lowest.", "r²SCAN can give a metal moments that are too large, or that the real one lacks, and can choose the wrong order."], "caution": "The crystal's structure or ground state is in some doubt; see the notes after the results.", "values": {"resistivity_300K_microohm_cm": null}, "structure": {"cell": {"a": 5.067, "c": 13.508}, "sites": [["Li", "6a", 0, 0, 0], ["Re", "6a", 0, 0, 0.2151], ["O", "18b", 0.0512, 0.3379, 0.295]], "relaxed_in": "r²SCAN", "starting_structure": "a calculated one from the Materials Project"}, "ground_state": {"method": "r²SCAN", "program": "dft", "energy_above_hull_meV_per_atom": 65, "magnetic_order": "antiferromagnetic"}, "notes_on_the_results": {"notes": ["No value is given. PBEsol loses its moments, so the response would be of another state than the ground state's. Either state may be the real one.", "The remaining notes are on the crystal's structure and ground state.", "In its magnetic order, a distortion strains the crystal by up to 0.4% and shifts atoms by up to 0.02 Å, which is averaged out in the structure that is given."]}, "run_times": {"this_property": ["PBEsol single point (20 atoms, 48 k-points, spin-polarised): 25 s on 4 vCPUs (AMD EPYC).", "PBEsol single point, 2 runs (20 atoms, 432 k-points): 25 s and 31 s (spin-polarised) on 16 vCPUs (Intel Xeon).", "PBEsol relaxation (20 atoms, 200 k-points, 6 steps): 30 s on 16 vCPUs (Intel Xeon).", "Together these used 25 vCPU-minutes."]}}